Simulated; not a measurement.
{"title": "Ga(CH₃)₂* + H* → GaCH₃* + CH₄(g), at two bonded surface atoms (Ge–Ga(CH₃)₂ and Ge–H) on otherwise H-covered Ge(110)", "sort": "elimination from an adsorbed fragment", "process": "epitaxy on Ge from the vapour, or its doping, pretreatment or contamination", "equation": "Ga(CH₃)₂* + H* → GaCH₃* + CH₄(g)", "surface": "H-covered Ge(110): unreconstructed. Each dangling bond bears H, except at the reacting site. The site is two bonded surface atoms (Ge and Ge), of which the first bears Ga(CH₃)₂ and the second H. In the equation, * marks a group on the surface.", "series": [{"series": "elimination from an adsorbed fragment, as the reaction changes (crystal: Ge; face: (110); cover of the other sites: H; site: two bonded surface atoms)", "what_changes": "the reaction", "here": "Ga(CH₃)₂* + H* → GaCH₃* + CH₄(g), at two bonded surface atoms (Ge–Ga(CH₃)₂ and Ge–H)"}, {"series": "elimination from an adsorbed fragment, as the crystal changes (reaction: Ga(CH₃)₂* + H* → GaCH₃* + CH₄(g); face: (110); cover of the other sites: H; site: two bonded surface atoms)", "what_changes": "the crystal", "here": "Ge, at two bonded surface atoms (Ge–Ga(CH₃)₂ and Ge–H)"}, {"series": "elimination from an adsorbed fragment, as the face changes (reaction: Ga(CH₃)₂* + H* → GaCH₃* + CH₄(g); crystal: Ge; cover of the other sites: H)", "what_changes": "the face", "here": "(110), at two bonded surface atoms (Ge–Ga(CH₃)₂ and Ge–H)"}], "method": {"slab": "The slab has 5 atomic layers, and was built at the bulk's r²SCAN+rVV10 lattice constants. Its lowest layer is held, as is the underside's ending of H. The top's reconstruction and cover were chosen, and weren't tested against others. For this record DFT relaxed all but the 24 held atoms of the slab's 92 (GaGe₆₀C₂H₂₉), in a periodic cell of 12.00 by 11.31 Å at 90° (1.36 nm²) that is 27.5 Å high.", "dft": "Plane-wave PAW DFT in our DFT code, with a cutoff of 510 eV (around which the plane waves fade out), a 2×2 mesh of k-points shifted from Γ by 0.5 and 0.5 of a step, Gaussian smearing of 0.02 eV and a dipole correction. Each gas is one molecule in a box, at the same cutoff. Structures were converged on r²SCAN+rVV10's own forces, to 0.03 eV/Å unless a doubt says otherwise, by our optimiser, in which a learned potential only chooses the next point. Each energy is then a single point with a search for lower electronic states, magnetic ones included. The values in HSE06-D3(BJ), rev-vdW-DF2, RPBE and ωB97M-V are such single points on r²SCAN+rVV10's structures, and not those methods' own minima or saddles. RPBE has no dispersion term, so can put a state that dispersion binds, as it does a large adsorbed molecule, far too high.", "search": "Paths were searched with the potential PET-MAD (PET-MAD-S 1.6, learned from r²SCAN without spin), with D3(BJ) added. From 4 choices of reacting atoms it relaxed 112 poses with the bonds half made, tried to climb from 16 of them to saddles, and drove the bonds from 10 other starts, and found 5 paths, repeats included. The choices were of these sorts: the group's CH₃ leaves with the other site's H; the group's CH₃ leaves with the other site's H, and its Ga atom bonds to that site. 2 of the lowest paths were then tried in DFT. The record gives one that runs downhill from the gas if there is one, and otherwise the lowest, preferring those without side reactions. Each saddle has a negative curvature in DFT, and was followed down on both sides. A lower path, or another reaction altogether, may exist.", "clusters": "A value “on a cluster” is the slab's in ωB97M-V, plus the named method's less ωB97M-V's on C2H15GaGe4, which is cut from each structure around the reacting atoms, with H on its 7 cut bonds. A gas is its own cluster. Those runs are our DFT code's, all-electron and scalar-relativistic, with the functionals in x2c-TZVPPall with added diffuse functions, and with no counterpoise correction. CCSD(T) is on restricted Hartree–Fock orbitals, with a frozen core and frozen natural orbitals, in x2c-TZVPPall, and MP2 adds the step to x2c-QZVPPall with diffuse functions, without extrapolating. Whatever the cluster leaves out, such as most of a molecule's binding by dispersion, stays the hybrid's. As a test of the cut, the change from r²SCAN+rVV10 to ωB97M-V in the barrier differs by 0.02 eV between cluster and slab, or 1% of that value.", "zero_point_terms": "They are harmonic, from the vibrations of 15 atoms at and around the reacting bonds, with all the others held. Each is for r²SCAN+rVV10's own states, and needn't suit a method whose value is between others.", "warnings": "The optimiser's points go through the program's interface for dynamics, which can warn of a trajectory's energy whenever the search jumps to an unrelated structure. A real change of electronic state at a given structure shows against its single point, and is then listed as a doubt."}, "known_errors": ["This sort of step hasn't been checked against measurements. Where 17 of our saddles' energies from the gas were set against experiments, mostly for small molecules on silicon and metals, r²SCAN+rVV10 was off by 0.38 eV on average (70% of their mean size), and too low in 16. On the same structures the error was 0.30 eV (55%) in rev-vdW-DF2, 0.28 eV (51%) in RPBE.", "In 94 random steps of this kind, a second search with two to four times the tries found a path more than 0.1 eV lower, or one with no barrier, in 6, where barriers averaged 1.0 eV. Six slower ones hadn't ended, and neither search can find a mechanism that wasn't among its routes.", "On our structures, mostly of non-metals, VASP's single points repeated 133 of r²SCAN+rVV10's barriers to 0.008 eV on average (1% of their mean size), and 159 reaction energies to 0.012 eV (1%). A finer k-mesh moved such values by under 0.01 eV on average (under 1%), and by 0.17 eV at most.", "Energies are electronic ones, extrapolated to no smearing, with no zero-point, thermal or entropy terms and no spin–orbit coupling. They hold for this slab and coverage, and the slab's size wasn't varied for this case."], "reacting_bonds": {"site_and_mechanism": "the group's CH₃ leaves with the other site's H", "bonds_to_form": ["C89–H83"], "bonds_to_break": ["Ga84–C89", "Ge4–H83"]}, "outcome": "One saddle was found on the path.", "values": [{"quantity": "barrier", "definition": "The energy of the saddle less that of the surface before the step. The path itself starts 0.03 eV above the latter, and no barrier between those two was calculated.", "eV": {"r²SCAN+rVV10": 1.81, "CCSD(T) on a cluster": 2.12, "HSE06-D3(BJ)": 1.91, "rev-vdW-DF2": 1.67, "RPBE": 1.74, "ωB97M-V": 2.16}, "agreement": "The slab's 4 methods with dispersion span 0.49 eV, or 27% of r²SCAN+rVV10's value.", "zero_point_term_to_add_eV": {"r²SCAN+rVV10": -0.08}}, {"quantity": "reverse barrier", "definition": "The energy of the saddle less that of the path's end.", "eV": {"r²SCAN+rVV10": 1.34, "CCSD(T) on a cluster": 1.39, "HSE06-D3(BJ)": 1.45, "rev-vdW-DF2": 1.58, "RPBE": 1.66, "ωB97M-V": 1.46}, "agreement": "The slab's 4 methods with dispersion span 0.24 eV, or 18% of r²SCAN+rVV10's value.", "zero_point_term_to_add_eV": {"r²SCAN+rVV10": -0.15}}, {"quantity": "reaction energy", "definition": "The energy of the products apart less that of the surface before the step. It's negative where the step releases energy. The surface after was relaxed from this path's end, and may not be in its lowest form.", "eV": {"r²SCAN+rVV10": 0.62, "CCSD(T) on a cluster": 0.94, "HSE06-D3(BJ)": 0.65, "rev-vdW-DF2": 0.2, "RPBE": -0.01, "ωB97M-V": 0.91}, "agreement": "The slab's 4 methods with dispersion agree on the sign, and span 0.71 eV, or 115% of r²SCAN+rVV10's value.", "zero_point_term_to_add_eV": {"r²SCAN+rVV10": 0.03}}, {"quantity": "reaction energy before anything leaves", "definition": "The energy of the path's end less that of the surface before the step.", "eV": {"r²SCAN+rVV10": 0.47, "CCSD(T) on a cluster": 0.73, "HSE06-D3(BJ)": 0.46, "rev-vdW-DF2": 0.09, "RPBE": 0.09, "ωB97M-V": 0.7}, "agreement": "The slab's 4 methods with dispersion agree on the sign, and span 0.61 eV, or 130% of r²SCAN+rVV10's value. RPBE, without dispersion, has the same sign as r²SCAN+rVV10.", "zero_point_term_to_add_eV": {"r²SCAN+rVV10": 0.08}}, {"quantity": "desorption energy of what leaves", "definition": "The energy of the products apart less that of the path's end. It includes the surface's relaxation afterwards, and no barrier to it was searched for.", "eV": {"r²SCAN+rVV10": 0.15, "CCSD(T) on a cluster": 0.2, "HSE06-D3(BJ)": 0.19, "rev-vdW-DF2": 0.12, "RPBE": -0.1, "ωB97M-V": 0.21}, "agreement": "The slab's 4 methods with dispersion agree on the sign, and span 0.09 eV, or 60% of r²SCAN+rVV10's value. RPBE, without dispersion, has the opposite sign to r²SCAN+rVV10.", "zero_point_term_to_add_eV": {"r²SCAN+rVV10": -0.05}}], "rate_constants": {"about": "log₁₀ of rates in s⁻¹ over one saddle at one site, by harmonic transition-state theory. Each takes its method's energies, and r²SCAN+rVV10's quantum vibrations of the atoms that the zero-point terms cover, with those under 50 cm⁻¹ raised to that. The spread is that of the methods with dispersion. It isn't the whole error, since tunnelling, other paths, anharmonic motion and the other atoms' entropy are left out. None is given where a barrier is too low for the theory, or from a molecule that the method binds by under 3kT. They haven't been checked against measurements, and aren't rates of growth or etching.", "tables": [{"of": "From the surface before the step over the saddle.", "rates": [{"celsius": 300, "log10_per_second": {"r²SCAN+rVV10": -2.4, "CCSD(T) on a cluster": -5.2, "HSE06-D3(BJ)": -3.3, "rev-vdW-DF2": -1.2, "RPBE": -1.8, "ωB97M-V": -5.5}, "spread_in_decades": 4.3}, {"celsius": 400, "log10_per_second": {"r²SCAN+rVV10": -0.1, "CCSD(T) on a cluster": -2.5, "HSE06-D3(BJ)": -0.9, "rev-vdW-DF2": 0.9, "RPBE": 0.4, "ωB97M-V": -2.8}, "spread_in_decades": 3.7}, {"celsius": 500, "log10_per_second": {"r²SCAN+rVV10": 1.6, "CCSD(T) on a cluster": -0.5, "HSE06-D3(BJ)": 0.9, "rev-vdW-DF2": 2.5, "RPBE": 2.0, "ωB97M-V": -0.7}, "spread_in_decades": 3.2}]}, {"of": "Backwards from the path's end over the saddle. The molecule can desorb instead, so this doesn't rank gases by how readily they react.", "rates": [{"celsius": 300, "log10_per_second": {"r²SCAN+rVV10": null, "CCSD(T) on a cluster": 0.5, "HSE06-D3(BJ)": null, "rev-vdW-DF2": null, "RPBE": null, "ωB97M-V": -0.1}}]}]}, "notes": ["A separate search over sites and conformers found no product of this equation alone that lies more than 0.05 eV below this path's."], "states": {"about": "All of these are r²SCAN+rVV10's, unless a key names another method. An atom's number is its place in the cell, and a bonded neighbour is any atom within about 1.3 times the sum of the covalent radii, which at a saddle can be a mere contact. Energies count from the surface before the step, with any arriving gas far away. An imaginary wavenumber is from DFT's curvature along a direction that the optimiser's model gave, so its size is a lower limit. Stiff vibrations are the harmonic ones above 1300 cm⁻¹, of the atoms around the reacting bonds alone. Bader's charges are left out where their basins were doubtful, and on a slab with covalent bonds between like atoms, where their signs can mislead. Löwdin's are on another scale, and are too positive by the electrons that their orbitals miss, as their mean shows. A slab's gap and edges are those of the whole thin slab at its k-points, surface states and underside included, so they aren't the material's own. Those points omit Γ, so they can overstate even the slab's gap, and serve only to compare states. Where a molecule has no bound empty level, its LUMO is a state of its box. The dipole is the whole cell's, and is positive where its positive end is on top.", "in_order": [{"state": "the surface before the step", "is": "a minimum", "energy_eV": 0.0, "lengths_Å": {"C89–H83": 5.39, "Ga84–C89": 1.96, "Ge4–H83": 1.54}, "bonded_neighbours_Å": {"Ge4": "H83 1.54, Ge7 2.44, Ge16 2.44, Ge8 2.45", "H83": "Ge4 1.54", "Ga84": "C85 1.96, C89 1.96, Ge8 2.45", "C89": "H92 1.09, H91 1.09, H90 1.09, Ga84 1.96"}, "loewdin_charges_e": {"Ge4": 0.09, "H83": -0.03, "Ga84": 0.69, "C89": -0.76, "mean of all atoms": 0.03}, "gap_eV": {"r²SCAN+rVV10": 2.05, "HSE06-D3(BJ)": 2.42}, "band_edges_from_the_vacuum_eV": {"r²SCAN+rVV10": {"highest_filled": -4.74, "lowest_empty": -2.69}, "HSE06-D3(BJ)": {"highest_filled": -4.92, "lowest_empty": -2.49}}, "dipole_e_Å": 0.17}, {"state": "the path's start", "is": "a minimum", "energy_eV": 0.03, "lengths_Å": {"C89–H83": 3.42, "Ga84–C89": 1.96, "Ge4–H83": 1.54}}, {"state": "the saddle", "is": "a saddle", "energy_eV": 1.81, "lengths_Å": {"C89–H83": 1.45, "Ga84–C89": 2.19, "Ge4–H83": 1.85}, "angles_deg": {"Ga84–C89–H83": 70, "Ge4–H83–C89": 173}, "imaginary_wavenumber_per_cm": 1163, "bonded_neighbours_Å": {"Ge4": "H83 1.85, Ge16 2.45, Ge7 2.46, Ge8 2.49", "H83": "Ge4 1.85", "Ga84": "C85 1.95, C89 2.19, Ge8 2.39", "C89": "H92 1.09, H90 1.09, H91 1.11, Ga84 2.19"}, "loewdin_charges_e": {"Ge4": -0.14, "H83": 0.15, "Ga84": 0.66, "C89": -0.72, "mean of all atoms": 0.03}, "gap_eV": {"r²SCAN+rVV10": 1.86, "HSE06-D3(BJ)": 2.23}, "dipole_e_Å": 0.44}, {"state": "the path's end", "is": "a minimum", "energy_eV": 0.47, "lengths_Å": {"C89–H83": 1.09, "Ga84–C89": 3.62, "Ge4–H83": 3.55}, "bonded_neighbours_Å": {"Ge4": "Ge7 2.49, Ge16 2.52, Ge8 2.53", "H83": "C89 1.09", "Ga84": "C85 1.95, Ge8 2.44", "C89": "H90 1.09, H92 1.09, H91 1.09, H83 1.09"}, "loewdin_charges_e": {"Ge4": -0.13, "H83": 0.19, "Ga84": 0.58, "C89": -0.64, "mean of all atoms": 0.03}, "gap_eV": {"r²SCAN+rVV10": 1.47, "HSE06-D3(BJ)": 1.83}, "dipole_e_Å": 0.35}, {"state": "the surface after the step", "is": "a minimum", "stiff_vibrations_per_cm": [1434, 1442, 1981, 3028, 3122, 3134], "bonded_neighbours_Å": {"Ge4": "Ge7 2.49, Ge16 2.53, Ge8 2.53", "Ga84": "C85 1.95, Ge8 2.45"}, "loewdin_charges_e": {"Ge4": -0.12, "Ga84": 0.58, "mean of all atoms": 0.03}, "gap_eV": {"r²SCAN+rVV10": 1.43, "HSE06-D3(BJ)": 1.78}, "band_edges_from_the_vacuum_eV": {"r²SCAN+rVV10": {"highest_filled": -4.54, "lowest_empty": -3.11}, "HSE06-D3(BJ)": {"highest_filled": -4.68, "lowest_empty": -2.9}}, "dipole_e_Å": 0.3}, {"state": "the leaving gas", "is": "a molecule of CH₄", "lengths_Å": {"C89–H83": 1.09}, "bonded_neighbours_Å": {"H83": "C89 1.09", "C89": "H92 1.09, H90 1.09, H91 1.09, H83 1.09"}, "loewdin_charges_e": {"H83": 0.21, "C89": -0.65, "mean of all atoms": 0.04}, "homo_lumo_gap_eV": {"r²SCAN+rVV10": 9.74, "HSE06-D3(BJ)": 10.18}}]}, "structures": {"about": "Positions in Å of the reacting groups and the atoms that hold them, with the vacuum along +z. The slab is periodic in its plane, so two bonded atoms may be printed a cell apart. The minima and saddles are r²SCAN+rVV10's.", "the path's start": "Ge4 2.03 4.26 15.18; Ge7 0.02 5.63 15.19; Ge8 4.00 5.72 15.29; Ge16 2.01 2.82 13.22; H83 2.01 3.36 16.43; Ga84 4.00 6.49 17.61; C85 4.08 8.27 18.39; C89 3.90 4.94 18.81; H90 4.05 3.99 18.30; H91 4.65 5.03 19.60; H92 2.92 4.92 19.29", "the saddle": "Ge4 1.99 4.07 15.37; Ge7 0.07 5.59 15.18; Ge8 3.95 5.58 15.07; Ge16 1.99 2.82 13.26; H83 2.69 4.09 17.08; Ga84 3.42 6.11 17.33; C85 2.67 7.30 18.69; C89 3.39 4.17 18.35; H90 3.76 3.18 18.09; H91 4.23 4.64 18.90; H92 2.55 4.09 19.04", "the path's end": "Ge4 2.01 4.04 15.66; Ge7 0.11 5.60 15.22; Ge8 3.86 5.68 15.15; Ge16 2.00 2.95 13.38; H83 4.20 4.74 18.36; Ga84 3.93 7.49 16.78; C85 4.00 8.31 18.56; C89 5.03 4.90 19.05; H90 5.40 3.93 19.38; H91 5.83 5.43 18.55; H92 4.69 5.47 19.92"}, "run_times": ["relaxations with the learned potential PET-MAD and D3(BJ) (92 atoms): 29 s on 8 vCPUs (AMD EPYC).", "search for the step's paths with the learned potential PET-MAD and D3(BJ) (92 atoms): 2,044 s on 16 vCPUs (Intel Xeon).", "r²SCAN+rVV10 relaxation in our DFT code, with the learned potential PET-MAD choosing the steps, 4 runs (87 to 92 atoms): 106 to 380 s each on 16 vCPUs (AMD EPYC, Intel Xeon).", "r²SCAN+rVV10 single point in our DFT code, with a search for lower electronic states, 8 runs (87 to 92 atoms): 147 to 940 s each on 16 vCPUs (AMD EPYC, AMD EPYC 9755, Intel Xeon, Intel Xeon 6975P-C).", "r²SCAN+rVV10 search for saddles and their ends in our DFT code, with the learned potential PET-MAD choosing the steps (92 atoms): 2,456 s on 16 vCPUs (Intel Xeon).", "r²SCAN+rVV10 relaxation of a molecule in our DFT code, with the learned potential PET-MAD choosing the steps (5 atoms): 14 s on 8 vCPUs (Intel Xeon).", "r²SCAN+rVV10 single point of a molecule in our DFT code, with a search for lower electronic states (5 atoms): 20 s on 8 vCPUs (AMD EPYC 9755).", "rev-vdW-DF2 single point of a molecule in our DFT code, with a search for lower electronic states (5 atoms): 12 s on 8 vCPUs (AMD EPYC).", "RPBE single point of a molecule in our DFT code, with a search for lower electronic states (5 atoms): 6 s on 8 vCPUs (AMD EPYC).", "HSE06-D3(BJ) single point of a molecule in our DFT code, with a search for lower electronic states (5 atoms): 13 s on 8 vCPUs (AMD EPYC).", "ωB97M-V single point of a molecule in our DFT code, with a search for lower electronic states (5 atoms): 31 s on 8 vCPUs (AMD EPYC).", "rev-vdW-DF2 single point in our DFT code, with a search for lower electronic states (92 atoms): 139 s on 16 vCPUs (Intel Xeon).", "RPBE single point in our DFT code, with a search for lower electronic states (92 atoms): 202 s on 16 vCPUs (Intel Xeon).", "HSE06-D3(BJ) single point in our DFT code, with a search for lower electronic states (92 atoms): 27 s on one H100.", "ωB97M-V single point in our DFT code, with a search for lower electronic states (92 atoms): 68 s on one H100.", "rev-vdW-DF2 single points on 3 structures in our DFT code, with a search for lower electronic states (92 atoms): 561 s on 16 vCPUs (Intel Xeon).", "RPBE single points on 3 structures in our DFT code, with a search for lower electronic states (92 atoms): 275 s on 16 vCPUs (AMD EPYC).", "HSE06-D3(BJ) single points on 3 structures in our DFT code, with a search for lower electronic states (92 atoms): 78 s on one H100.", "ωB97M-V single points on 3 structures in our DFT code, with a search for lower electronic states (92 atoms): 207 s on one H100.", "r²SCAN+rVV10 force constants by finite differences in our DFT code, 4 runs (87 to 92 atoms): 897 to 4,429 s each on 16 vCPUs (AMD EPYC, Intel Xeon).", "r²SCAN+rVV10 force constants by finite differences in our DFT code (5 atoms): 56 s on 8 vCPUs (AMD EPYC).", "search for the lowest product with the learned potential PET-MAD and D3(BJ) (92 atoms): 320 s on 16 vCPUs (AMD EPYC).", "single points of a molecule or a capped cluster in HSE06-D3(BJ), ωB97M-V, r²SCAN+rVV10, in a triple-zeta basis, in our DFT code, 5 runs (5 to 22 atoms): 7 to 67 s each on 8 vCPUs (Intel Xeon).", "CCSD(T) of a molecule or a capped cluster in a triple-zeta basis, with MP2 in a quadruple-zeta one, in our DFT code, 4 runs (17 to 22 atoms): 87 to 106 s each on 32 vCPUs (AMD EPYC, Intel Xeon).", "CCSD(T) of a molecule or a capped cluster in a triple-zeta basis, with MP2 in a quadruple-zeta one, in our DFT code (5 atoms): 8 s on 8 vCPUs (Intel Xeon)."]}